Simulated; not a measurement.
{"formula": "CaSi", "space_group": "Cmcm", "property": "plasma frequency and Fermi velocity", "method": {"name": "r²SCAN", "program": "The DFT code and BoltzTraP2 26.3.1", "known_error": "In our tests on 28 metals, its plasma frequencies missed the measured ones by 13% in the median and were mostly too high, most of all in the magnets Fe and FeSn, at 1.7 and 2.6 times the measured."}, "notes": ["BoltzTraP2 interpolated the bands from 369 irreducible k-points. The sums over the Fermi surface are at 300 K, without spin–orbit coupling. The plasma frequency is Drude's, unscreened. All electrons are taken to have one mean free path λ, which isn't calculated. Correlations that make electrons heavier are left out."], "structure": {"cell": {"a": 4.546, "b": 10.69, "c": 3.902}, "sites": [["Ca", "4c", 0, 0.1383, 0.25], ["Si", "4c", 0, 0.4314, 0.25]], "relaxed_in": "r²SCAN", "starting_structure": "a measured one from the Crystallography Open Database"}, "values": {"plasma_frequency_eV": 2.71, "rms_fermi_velocity_1e5_m_per_s": 4.33, "resistivity_times_mean_free_path_1e-16_ohm_m2": 31.0, "lowest_plasma_frequency_eV": 1.93, "highest_plasma_frequency_eV": 3.32, "resistivity_times_mean_free_path_along_best_axis_1e-16_ohm_m2": 22.0, "resistivity_times_mean_free_path_along_worst_axis_1e-16_ohm_m2": 51.8}, "ground_state": {"method": "r²SCAN", "program": "dft", "energy_above_hull_meV_per_atom": 0, "magnetic_order": "none"}, "notes_on_the_results": {"notes": ["The plasma frequency is 3.32 eV along c, 2.70 along a and 1.93 along b, with a root mean square of 2.71.", "The resistivity times λ is 22.0 × 10⁻¹⁶ Ω m² along c, 31.4 along a and 51.8 along b, with a harmonic mean of 31.0."]}, "run_times": {"this_property": ["r²SCAN single point with band energies, 3 runs (4 atoms, 480 k-points): from 7 s (bands at 137 k-points) to 11 s (bands at 320 k-points) on 4 vCPUs (Intel Xeon), summing to 28 s.", "BoltzTraP2, band interpolation and Boltzmann transport, 2 runs (4 atoms, 3 bands): 4 s (137 irreducible k-points) and 4 s (369 irreducible k-points) on 4 vCPUs (AMD EPYC).", "Together these used 2.4 vCPU-minutes."]}}